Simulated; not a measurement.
{"property": "core-level binding energies and their shifts (XPS)", "surface": "bare RuAl(110)", "species": "CH3 (methyl radical), adsorbed whole. Its C is bonded to 1 Al and 2 Ru of the surface, in a hollow with no atom of the next layer beneath it.", "structure_from": "r²SCAN+rVV10 in our DFT code relaxed it, after a search with a learned potential. It's the lowest structure found in which the adsorbate stays whole, and its reactions, which may lead lower, weren't searched for. In that functional it lies at -2.17 eV from the clean slab and the free adsorbate.", "series": ["Core levels after adsorption of CHx on bare RuAl(110), changing the number of H", "Core levels after adsorption of the radicals CH3, NH2, OH and F on bare RuAl(110), changing the element", "Core levels after adsorption of CH3 on bare silicides and aluminides, changing the compound"], "slab": "The slab was cut from the bulk crystal, with 4 atomic layers. The lowest 2 are held at the bulk's places. Here its cell has 32 Ru, 32 Al, C and 3 H in all, on 1.00 nm², which makes 1.00 of the added species per nm².", "definition": "A binding energy is the energy that takes one electron out of that atom's core shell, with the other electrons relaxed and the nuclei held, as in the main line of an X-ray photoelectron spectrum (XPS). It counts from the Fermi level. For a shift from a gas, the clean face's work function is added. A shift is this line less the other, so that a positive one is a higher binding energy. Its initial-state part is the change in the depth of the shell's Kohn–Sham level without a hole, and its final-state part is the rest, which is negative where the hole is better screened. Satellites, multiplets and vibrations are left out.", "method": "Plane-wave PAW DFT in VASP 6.6.1, in r²SCAN, RPBE and PBEsol, all on that one structure, with a cutoff of 450 eV, real-space projectors, Gaussian smearing of 0.15 eV, a Γ-centred 3×3 mesh, and the Coulomb kernel cut off across the vacuum. The PAW files are Ru, Al_GW, C and H. Each energy is the difference of two self-consistent total energies, with and without the hole (ΔSCF). The hole is spherical and has no spin, and the rest of the core is frozen. The runs have no spin. The electron goes to the Fermi level. Our own classical correction, for a charge and its mirror image with the calculated dipole, takes out the repulsion of the hole's periodic images. Charges are Bader's, from critic2, and count the hole's own. They're only a rough guide to a shift, since a hole makes its atom's basin swell, and the border between two atoms of one element moves easily. So a species' gain of Bader electrons overstates what the hole draws from the slab, most of all where its atom is bonded to the surface. A bond here is a distance within about 0.4 Å of the sum of two covalent radii.", "scale": "The calculation gives only differences, so each functional is made to match one measured line of each element, which no shift depends on: C 1s at 290.84 eV in CH4 gas (as given by Wang and Chong, 2025); Ru 3d5/2 at 280 eV from the Fermi level in ruthenium (as given by the X-Ray Data Booklet); Al 2p3/2 at 72.7 eV from the Fermi level in aluminium (as given by Preobrajenski et al., 2021).", "known_errors": "Our lab check was on faces of metals, clean and with atoms or small molecules. r²SCAN missed 19 measured shifts of the substrate's own top atoms by 0.07 eV on average, or 20% of their mean size (RPBE by 0.06 eV and PBEsol by 0.06 eV), and by 0.1 at most, and had the right sign in 15 of the 15 of 0.2 eV or more. It missed 34 binding energies by 0.20 eV on average, or 0.05% (RPBE by 0.26 eV and PBEsol by 0.27 eV), and by 0.7 at most. In a change of those from one species or surface to another it missed by 0.29 eV, or 23% of the changes' mean size. That met our own marks. It had no case like this one, with such a species on this sort of substrate, so these values' errors may be larger. The scale of Ru and Al is set in a metallic crystal, and carries over to other materials less well. On such scales r²SCAN's binding energies of gases were off from measurements by -0.1 to +0.1 eV for Sn, -1.2 to -0.3 eV for Ti, -1.1 to -0.3 eV for Cr, +0.3 to +0.4 eV for Fe and +0.2 to +0.9 eV for Co (at most 0.3%), and no other element was tested. A distance between such a line and another element's has that error too, and shifts between like compounds should be surer. On the molecules by which we chose the PAW files, r²SCAN's shifts differed on average from those of all-electron PySCF, whose whole core relaxes, by 0.05 eV for C (1%; 10 molecules; 0.03 eV in the final-state part alone), 0.34 eV for Ru (5%; 3 molecules; 0.07 eV in the final-state part alone) and 0.15 eV for Al (6%; 6 molecules; 0.09 eV in the final-state part alone). In tests on Al, Cu or Ru, a line moved by 0.02 eV on average and 0.07 at most with the holes twice as far apart, at the same coverage (6 holes, in PBEsol); by 0.01 eV on average and 0.02 at most with a finer k-mesh (6 holes, in PBEsol); by 0.04 eV on average and 0.14 at most with a cutoff of 600 eV and exact projectors (6 holes, in r²SCAN). At the top of a tall species the holes' distance moved one by 0.11 eV. No thicker slab of a metal was tested. No shift of a surface species from a free molecule was checked against measurements, and such a one also has the error of the face's vacuum level. The lines are for this coverage, and include the field of the species in the other cells. In three PBEsol tests outside metals, a quarter of the coverage moved a line by 0.14 to 0.37 eV, or 14 to 27% of the species' change to the vacuum level. A line also depends on its structure: bonds 0.02 Å shorter moved one molecule's Hf 4f by 0.22 eV.", "substrate": {"about": "Its own lines are of a hole in a supercell of 128 atoms of the bulk crystal, at the slab's calculated lattice. The scales' crystals have lattices of their own, so even a pure metal's line can differ a little from the one that sets its scale.", "binding_energy_eV": {"Ru 3d5/2": {"r²SCAN": 278.67, "RPBE": 278.71, "PBEsol": 278.68}, "Al 2p3/2": {"r²SCAN": 71.62, "RPBE": 71.71, "PBEsol": 71.67}}, "clean_face's_work_function_eV": {"r²SCAN": 4.75, "RPBE": 4.58, "PBEsol": 4.8}, "work_function_with_the_species_in_r²SCAN_eV": 4.46}, "lines": [{"line": "C 1s", "atom": "C1", "which_is": "C in CH3, bonded to 3 H, and to Al and 2 Ru of the surface", "atoms_like_it_with_itself": 1, "bond_lengths_ang": {"H": [1.1, 1.12, 1.12], "surface Al": [2.26], "surface Ru": [2.28, 2.28]}, "height_over_the_clean_face's_outermost_heavy_atom_ang": 1.7, "binding_energy_eV": {"r²SCAN": 284.09, "RPBE": 284.14, "PBEsol": 284.2}, "shifts": [{"from": "free CH4's C bonded to 4 H", "eV": {"r²SCAN": -2.0, "RPBE": -2.12, "PBEsol": -1.84}, "initial-state_part_in_r²SCAN_eV": 2.23, "final-state_part_in_r²SCAN_eV": -4.23}], "in_r²SCAN": {"bader_charge_without_and_with_the_hole_e": [-0.57, -1.3], "species'_gain_of_bader_electrons_with_the_hole": 0.6, "correction_for_the_hole's_images_already_included_eV": -0.01}}, {"line": "Ru 3d5/2", "atom": "Ru2", "which_is": "surface Ru bonded to 6 Al and 4 Ru, and to C of the species", "atoms_like_it_with_itself": 2, "bond_lengths_ang": {"Al": [2.57, 2.59, 2.6, 2.6, 2.6, 2.64], "Ru": [2.95, 2.96, 3.03, 3.03], "species C": [2.28]}, "height_over_the_clean_face's_outermost_heavy_atom_ang": 0.1, "binding_energy_eV": {"r²SCAN": 278.76, "RPBE": 278.79, "PBEsol": 278.78}, "shifts": [{"from": "the substrate's own line", "eV": {"r²SCAN": 0.09, "RPBE": 0.08, "PBEsol": 0.09}, "initial-state_part_in_r²SCAN_eV": 0.21, "final-state_part_in_r²SCAN_eV": -0.12}], "in_r²SCAN": {"bader_charge_without_and_with_the_hole_e": [-1.52, -1.39], "correction_for_the_hole's_images_already_included_eV": 0.0}}, {"line": "Al 2p3/2", "atom": "Al3", "which_is": "surface Al bonded to 6 Ru and 4 Al, and to C of the species", "atoms_like_it_with_itself": 1, "bond_lengths_ang": {"Ru": [2.55, 2.55, 2.57, 2.57, 2.6, 2.6], "Al": [2.94, 2.96, 2.97, 2.97], "species C": [2.26]}, "height_over_the_clean_face's_outermost_heavy_atom_ang": 0.0, "binding_energy_eV": {"r²SCAN": 72.13, "RPBE": 72.2, "PBEsol": 72.17}, "shifts": [{"from": "the substrate's own line", "eV": {"r²SCAN": 0.51, "RPBE": 0.49, "PBEsol": 0.5}, "initial-state_part_in_r²SCAN_eV": 0.63, "final-state_part_in_r²SCAN_eV": -0.12}], "in_r²SCAN": {"bader_charge_without_and_with_the_hole_e": [1.9, 0.56], "correction_for_the_hole's_images_already_included_eV": 0.0}}], "agreement_of_the_functionals": {"shifts_whose_sign_they_agree_on": 2, "shifts_whose_sign_they_disagree_on": 0, "other_shifts_within_0.1_eV_of_zero_in_one_or_more": 1, "their_mean_span": "0.10 eV, or 12% of the shifts' mean size"}, "clean_face's_top_atoms'_binding_energies_in_r²SCAN_eV": ["Ru bonded to 6 Al and 4 Ru, 0.0 Å deep: 278.53", "Al bonded to 6 Ru and 4 Al, 0.0 Å deep: 71.71", "Al bonded to 8 Ru and 6 Al, 2.1 Å deep: 71.68", "Ru bonded to 8 Al and 6 Ru, 2.1 Å deep: 278.81"], "structure": {"about": "In Å, with z along the outward normal. The atoms with lines are numbered, and the rest of the species and the slab's nearest atoms follow.", "cell_ang": [[11.907, 0.0, 0.0], [-5.954, 8.42, 0.0], [0.0, 0.0, 19.0]], "atoms": ["C1 0.00 0.00 0.00", "Ru2 1.47 0.66 -1.61", "Al3 0.00 -1.48 -1.71", "H -0.89 0.57 0.39", "H 0.88 0.57 0.40", "H -0.01 -0.96 0.53", "Ru -1.47 0.67 -1.61", "Ru -1.49 -1.44 -3.78", "Ru 1.48 -1.44 -3.79", "Ru -1.49 -3.57 -1.70", "Ru 1.49 -3.57 -1.70", "Al 2.95 2.77 -1.69", "Al 2.97 -1.44 -1.70", "Al 0.00 0.67 -3.75", "Al 0.00 2.80 -1.73", "Al 2.97 0.66 -3.79", "Al 0.00 -3.55 -3.79", "Ru 4.43 0.68 -1.70", "Al -2.97 -1.44 -1.70", "Ru 1.49 2.77 -3.79"]}, "run_times": ["the ground state of a slab in VASP, in PBEsol and then RPBE and then r²SCAN (68 atoms): 772 s on 16 vCPUs (AMD EPYC).", "a core hole of a slab in VASP, in PBEsol and then RPBE and then r²SCAN, 3 runs (68 atoms): 547 to 1,073 s each on 16 vCPUs (AMD EPYC, Intel Xeon)."]}